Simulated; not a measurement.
{"property": "how strain changes a point defect's energies", "host": "fluorite-type NiSi2", "formula": "NiSi2", "defect": "Ru on a site of Ni", "symbol": "Ru_Ni", "method": "Plane-wave PAW DFT, in a supercell of 96 sites with 6×6×6 k-points, Methfessel–Paxton smearing of 0.2 eV and the defect's own symmetry, at 0 K and without vibrations, dispersion or spin–orbit coupling. It started on that site and was rattled and relaxed, and no other site was searched. PBEsol relaxed the atoms to 0.005 eV/Å without strain, and to 0.01 at each strain of the series. r²SCAN and RPBE each moved the atoms again, without strain. Each method has its own lattice and elastic constants, and its cutoff's middle is 390 eV in PBEsol, 570 eV in r²SCAN and 390 eV in RPBE. Each relaxed cell was searched for lower electronic states of that symmetry. A strained one starts from the unstrained structure and magnetic order, so another form may come lower under strain. Dipoles come from the stress less the perfect supercell's, averaged over the defect's own symmetry.", "known_error": "On about 4×4×4 k-points the main method (PBEsol, or RPBE in Fe, Co and Ni) missed 63 measured volumes of solutes and vacancies in elemental metals by just over 25% of their mean size on average, with every clear sign right, which narrowly fails a mark that was set beforehand. It was worst in iron and for both vacancies that were checked, whose contractions came out about twice the measured ones. No compound was checked. The series' departures from straight lines depend on the k-mesh, and are unsure.", "definitions": "Strain and stress are positive in tension. The conventional cell's a lies along x and its b in the plane of x and y, and tensors are listed as xx, yy, zz, yz, xz and xy. The elastic dipole is minus the formation energy's slope in the strain, with the atoms' chemical potentials fixed. The relaxation volume is that energy's slope in the pressure, where 1 Å³ is 6.24 meV/GPa. It's the crystal's change of volume at a fixed number of sites. An atom's listed neighbours are only its nearest, and may leave out bonds that are over about a tenth longer. Under biaxial strain the crystal is a film on the named plane with a free face, and under uniaxial stress a bar along the named direction with free sides, both by linear elasticity.", "notes": [], "host_crystal": {"space_group": "Fm-3m", "a_b_c_Å": {"PBEsol": [5.39, 5.39, 5.39], "r²SCAN": [5.386, 5.386, 5.386], "RPBE": [5.479, 5.479, 5.479]}, "volume_per_atom_Å3": {"PBEsol": 13.05, "r²SCAN": 13.02, "RPBE": 13.7}, "bulk_modulus_GPa": {"PBEsol": 160, "r²SCAN": 162, "RPBE": 138}, "elastic_constants_in_PBEsol_GPa": {"C11": 198, "C12": 141, "C44": 81}}, "structure_in_PBEsol": {"point_group_within_0.04_Å": "m-3m", "in_words": "One Ru has 8 Si at 2.40 Å, and lies on a site of Ni, which in the perfect crystal has 8 neighbours at a mean 2.33 Å.", "nearest_atoms_Å": ["Ru 0.00 0.00 0.00", "Si 1.39 1.39 1.39", "Si -1.39 1.39 -1.39", "Si -1.39 -1.39 1.39", "Si -1.39 -1.39 -1.39", "Si 1.39 1.39 -1.39", "Si 1.39 -1.39 1.39", "Si 1.39 -1.39 -1.39", "Si -1.39 1.39 1.39"]}, "Bader_charges_and_volumes_in_PBEsol": "Ru -1.39 e and 18.5 Å³; the perfect host's Ni -0.98 e and 13.4 Å³; the perfect host's Si +0.49 e and 12.9 Å³", "elastic_dipole_eV": {"PBEsol": [3.1, 3.1, 3.1, 0.0, 0.0, 0.0], "r²SCAN": [3.4, 3.4, 3.4, 0.0, 0.0, 0.0], "RPBE": [2.4, 2.4, 2.4, 0.0, 0.0, 0.0]}, "relaxation_volume_Å3": {"PBEsol": 3.1, "r²SCAN": 3.4, "RPBE": 2.8}, "slopes_of_the_formation_energy": {"meV_per_%_of_biaxial_strain": {"(0 0 1)": {"PBEsol": -18, "r²SCAN": -21, "RPBE": -14}}, "meV_per_%_of_strain_under_uniaxial_stress": {"[1 0 0]": {"PBEsol": -5, "r²SCAN": -6, "RPBE": -4}}}, "agreement_of_the_methods": "Each of the defect's volumes and slopes has 3 methods. Of the 2 that aren't close to zero, they agree on every sign, and their range is a median 25% of the largest size.", "series_in_PBEsol": {"hydrostatic_pressure": {"volume_change_%": [-1.5, 0.0, 1.5], "pressure_GPa": [2.49, 0.0, -2.32], "defect": {"change_in_formation_energy_meV": [49, 0, -44], "mean_distance_from_Ru_to_its_8_nearest_Si_Å": [2.389, 2.4, 2.41]}}, "biaxial_strain_on_(0 0 1)": {"strain_%": [-2.0, -1.0, 0.0, 1.0, 2.0], "stress_GPa": [-3.0, -1.44, 0.0, 1.37, 2.76], "volume_change_per_unit_strain": 0.57, "defect": {"change_in_formation_energy_meV": [56, 24, 0, -12, -18], "mean_distance_from_Ru_to_its_8_nearest_Si_Å": [2.39, 2.396, 2.4, 2.403, 2.408]}}, "uniaxial_stress_along_[1 0 0]": {"strain_%": [-1.0, 0.0, 1.0], "stress_GPa": [-0.8, 0.0, 0.81], "volume_change_per_unit_strain": 0.17, "defect": {"change_in_formation_energy_meV": [8, 0, -3], "mean_distance_from_Ru_to_its_8_nearest_Si_Å": [2.399, 2.4, 2.401]}}}, "run_times": ["PBEsol relaxation, in the DFT code (96 atoms): 39 s on 16 vCPUs (AMD EPYC).", "PBEsol relaxation and search for lower states of the perfect supercell, in the DFT code (96 atoms): 55 s on 16 vCPUs (AMD EPYC).", "PBEsol relaxation and search for lower states, in the DFT code (96 atoms): 84 s on 16 vCPUs (AMD EPYC).", "PBEsol relaxations and searches for lower states under strain of the perfect supercell, in the DFT code, 3 runs (96 atoms): 97 to 246 s each on 16 vCPUs (AMD EPYC).", "PBEsol relaxations and searches for lower states under strain, in the DFT code, 3 runs (96 atoms): 213 to 687 s each on 16 vCPUs (AMD EPYC).", "r²SCAN relaxation and search for lower states of the perfect supercell, in the DFT code (96 atoms): 91 s on 16 vCPUs (AMD EPYC).", "r²SCAN relaxation and search for lower states, in the DFT code (96 atoms): 277 s on 16 vCPUs (AMD EPYC).", "RPBE relaxation and search for lower states of the perfect supercell, in the DFT code (96 atoms): 55 s on 16 vCPUs (AMD EPYC).", "RPBE relaxation and search for lower states, in the DFT code (96 atoms): 109 s on 16 vCPUs (AMD EPYC)."]}